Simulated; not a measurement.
{"formula": "Co6NiRh", "space_group": "Amm2", "property": "relaxed structure and formation energy", "method": {"name": "r²SCAN", "program": "dft", "known_error": "On magnetic metals in our tests, it missed measured formation enthalpies by 0.08 eV per atom and volumes by 2% on average. Its competing phases and elements may have used any of our builds. Put on one zero, their energies agreed within 0.13 meV per atom in nine of ten, but about one magnetic run in fifty ended in another state."}, "notes": ["A learned potential took the relaxation's first steps, and DFT finished it. No distortion of lower symmetry was looked for, except any that an order of spins or orbitals brings, so the crystal may be unstable against one.", "The hull is built from a list of measured and predicted phases of these elements, in the same method. Most of those were relaxed by a learned potential and then loosely by DFT, which in a few left the potential's cell as it was.", "In our tests the cohesive energies of 22 transition metals missed by 0.4 eV per atom on average, and a compound carries its elements' errors in proportion.", "The states at the Fermi level are averaged over about 0.1 eV.", "A label such as Co1 counts that element's sites, in the structure's order.", "The formation energy is relative to ferromagnetic fcc Co (lower in r²SCAN than its usual form), ferromagnetic fcc Ni and fcc Rh.", "Our list of phases has no other structure of this formula, so none was compared.", "r²SCAN puts the magnetic metals Cr, Fe and Co too low in energy beside many of their compounds, so one that has been made can seem unstable, most of all where that element is among its competing phases. In our tests, the formation energies of CoSb, Co₂P, Zr₂Co, HfCo₂, FeGe, FeSi and Cr₃Si lay about 0.1 to 0.2 eV per atom above measured ones, but those of Pt's alloys with Cr or Fe (CrPt₃, FePt, FePt₃ and Fe₃Pt) lay about as far below.", "The calculation leaves out spin–orbit coupling, which is strong on Rh, and can change or remove the moments, and with them the order and any gap.", "r²SCAN can give a metal moments that are too large, or that the real one lacks, and can choose the wrong order."], "structure": {"cell": {"a": 3.524, "b": 7.153, "c": 7.168}, "sites": [["Co", "2a", 0, 0, 0], ["Co", "2b", 0.5, 0, 0.2441], ["Co", "4d", 0, 0.2426, 0.2426], ["Co", "4e", 0.5, 0.2497, 0.994], ["Ni", "2a", 0, 0, 0.4859], ["Rh", "2b", 0.5, 0, 0.7428]], "relaxed_in": "r²SCAN", "before_relaxation": {"source": "a calculated one from the Alexandria database", "space_group": "Amm2", "cell": {"a": 3.566, "b": 7.188, "c": 7.163}, "sites": [["Co", "2a", 0, 0, 0], ["Co", "2b", 0.5, 0, 0.2428], ["Co", "4d", 0, 0.2421, 0.242], ["Co", "4e", 0.5, 0.2495, 0.9932], ["Ni", "2a", 0, 0, 0.4855], ["Rh", "2b", 0.5, 0, 0.7431]]}}, "values": {"formation_energy_eV_per_atom": 0.013, "energy_above_hull_meV_per_atom": 32, "cohesive_energy_eV_per_atom": 4.79, "band_gap_eV": 0.0, "states_at_fermi_level_per_eV_per_atom": 0.85, "unenhanced_sommerfeld_coefficient_mJ_per_K2_per_mol_of_atoms": 2.01, "density_g_per_cm3": 9.47, "volume_Å3_per_atom": 11.29, "magnetic_order": "ferromagnetic", "kind_of_order_is_decided_in_this_method": true, "net_moment_μB_per_formula_unit": 13.22, "dimensions_of_bonding": 3, "is_polar": true, "nearest_neighbours_Å": {"Co–Co": 2.46, "Co–Ni": 2.46, "Co–Rh": 2.53}, "neighbours": {"Co1": "10 Co at 2.46 to 2.61 Å and 2 Rh at 2.55 Å [cuboctahedron]", "Co2": "2 Ni at 2.47 Å and 10 Co (4 at 2.47, 2 at 2.48 and 4 at 2.53 Å) [cuboctahedron]", "Co3": "8 Co at 2.46 to 2.61 Å, 2 Ni at 2.46 and 2.60 Å and 2 Rh at 2.55 Å [cuboctahedron]", "Co4": "8 Co (4 at 2.51, 2 at 2.52 and 2 at 2.53 Å), 2 Ni at 2.51 Å and 2 Rh at 2.53 and 2.54 Å [cuboctahedron]", "Ni": "10 Co at 2.46 to 2.60 Å and 2 Rh at 2.55 Å [cuboctahedron]", "Rh": "10 Co (2 at 2.53, 2 at 2.54 and 6 at 2.55 Å) and 2 Ni at 2.55 Å [cuboctahedron]"}, "shortest_distances_of_other_pairs_Å": {"Ni–Ni": 3.52, "Rh–Rh": 3.52}, "lowest_mixture_of_other_formulas": [{"formula": "Co3Ni", "space_group": "P6_3/mmc", "share_of_atoms": 0.5, "formation_energy_eV_per_atom": -0.021, "structure_is_from": "the Materials Project"}, {"formula": "Co7Rh6", "space_group": "R-3m", "share_of_atoms": 0.271, "formation_energy_eV_per_atom": -0.029, "structure_is_from": "our own calculations"}, {"formula": "Co", "share_of_atoms": 0.229}], "energy_above_that_mixture_meV_per_atom": 32}, "run_times": {"relaxation_and_ground_state": ["The learned potential PET-OMat, first guess at the structure, which DFT may not use (8 atoms): 9 s on 4 vCPUs (AMD EPYC).", "r²SCAN single point, 27 runs (8 atoms): from 22 s (120 k-points, spin-polarised) to 2.1 min (512 k-points, spin-polarised, light settings) on 4 vCPUs (Intel Xeon), summing to 35 min.", "r²SCAN single point, 26 runs (spin-polarised): from 10 s (16 atoms, 256 k-points, light settings) to 64 s (8 atoms, 1,008 k-points) on 16 vCPUs, summing to 13 min.", "r²SCAN relaxation, 6 runs (8 atoms, spin-polarised): from 23 s (448 k-points, 2 steps) to 83 s (1,008 k-points, 5 steps) on 16 vCPUs (Intel Xeon), summing to 4.8 min.", "r²SCAN single point with band energies (8 atoms, 1,008 k-points, bands at 372 k-points, spin-polarised): 81 s on 16 vCPUs (Intel Xeon).", "Together these used 7.5 vCPU-hours."]}}